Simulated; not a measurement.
{"series": "A molecule breaks one of a surface atom's bonds (the etchant: H₂O; the proton's relay: none; the surface: α-cristobalite SiO₂(101) with 4.9 single silanols per nm²; the site: 1; the bond: to *NH (a back bond); the atom's bonds to the solid: 1; the added atom: Si through NH)", "what_changes": "the atom's end groups", "about": "These values are gathered from the members' own records, and the series may have further members that aren't given here. A pair of members is compared in the methods that have both. The methods disagree on it if two put it in opposite orders, each by more than any stated margin, and it's otherwise too close to tell if one is within that margin. Signs are counted likewise. A percentage is null where the mean size is within the margin. Agreement between methods doesn't show that they're right.", "quantities": [{"quantity": "the barrier from the lowest earlier minimum on the surface to the saddle, in eV", "methods_and_checks": ["Plane-wave PAW DFT on slabs in VASP 6.6.1, with no zero-point terms. A learned potential proposed the structures, r²SCAN+rVV10 converged them, and any other method is a single point on those. Where 17 saddles from the same search were set against experiments, mostly for small molecules on silicon and metals, r²SCAN+rVV10's energy from the gas was off by 0.38 eV on average (70% of their mean size), and too low in 16. Against seven measured activation energies of eliminations from silanes, halodisilanes and germanes in the gas, r²SCAN+rVV10 with zero-point terms was off by 0.18 eV on average (8%), and missed our mark on the changes between like reactions (0.28 eV off, or about 100% of their mean size). On those molecules ωB97M-V (7%) and CCSD(T) (5%) met our marks. The highest step of one atom's removal didn't predict the measured activation energies of eight whole etches of Si and SiO₂, and missed our mark. Three of those, all by halogens or their atoms, had a stage for which no path to a stable product was found, and the other five were off by 0.8 eV on average (about 80%). These checks, and any counts of repeated searches, are from calculations in our DFT code, another code. The quickest 26 of 28 steps that were searched afresh in both codes had the same sort of outcome, though in one a search found only a part of the path. Their r²SCAN+rVV10 barriers and other energies differed by a mean 0.018 eV (under 2%), and by at most 0.05 eV but for two reaction energies (0.13 and 0.28 eV), whose searches probably found different products. The other 2 weren't compared. RPBE has no dispersion term, so can put a state that dispersion binds, as it does a large adsorbed molecule, far too high. The methods' agreement is therefore also counted without it. A value “on a cluster” is a hybrid's on the slab, corrected to the named method on a cluster that is cut from it, and so isn't independent of that hybrid's."], "members": [{"member": "(CH₃)₃", "note": "Its own record lists a doubt.", "r²SCAN+rVV10": 1.22, "CCSD(T) on a cluster": 1.26, "HSE06-D3(BJ)": 1.3, "rev-vdW-DF2": 1.17, "RPBE": 1.3, "ωB97M-V on a cluster": 1.22}, {"member": "F(CH₃)₂", "r²SCAN+rVV10": 1.36, "HSE06-D3(BJ)": 1.45, "rev-vdW-DF2": 1.29, "RPBE": 1.45}, {"member": "F₂(CH₃)", "note": "Its own record lists a doubt.", "r²SCAN+rVV10": 1.27, "CCSD(T) on a cluster": 1.46, "HSE06-D3(BJ)": 1.31, "rev-vdW-DF2": 1.19, "RPBE": 1.22, "ωB97M-V on a cluster": 1.37}, {"member": "F₃", "note": "It counts from a form of the surface 0.12 eV below the prepared one.", "CCSD(T) on a cluster": 1.54, "HSE06-D3(BJ)": 1.39, "rev-vdW-DF2": 1.27, "RPBE": 1.29, "ωB97M-V on a cluster": 1.45}]}, {"quantity": "the largest rise on the whole way from the reactants to the products, any desorption included, in eV", "methods_and_checks": ["Plane-wave PAW DFT on slabs in VASP 6.6.1, with no zero-point terms. A learned potential proposed the structures, r²SCAN+rVV10 converged them, and any other method is a single point on those. Where 17 saddles from the same search were set against experiments, mostly for small molecules on silicon and metals, r²SCAN+rVV10's energy from the gas was off by 0.38 eV on average (70% of their mean size), and too low in 16. Against seven measured activation energies of eliminations from silanes, halodisilanes and germanes in the gas, r²SCAN+rVV10 with zero-point terms was off by 0.18 eV on average (8%), and missed our mark on the changes between like reactions (0.28 eV off, or about 100% of their mean size). On those molecules ωB97M-V (7%) and CCSD(T) (5%) met our marks. The highest step of one atom's removal didn't predict the measured activation energies of eight whole etches of Si and SiO₂, and missed our mark. Three of those, all by halogens or their atoms, had a stage for which no path to a stable product was found, and the other five were off by 0.8 eV on average (about 80%). These checks, and any counts of repeated searches, are from calculations in our DFT code, another code. The quickest 26 of 28 steps that were searched afresh in both codes had the same sort of outcome, though in one a search found only a part of the path. Their r²SCAN+rVV10 barriers and other energies differed by a mean 0.018 eV (under 2%), and by at most 0.05 eV but for two reaction energies (0.13 and 0.28 eV), whose searches probably found different products. The other 2 weren't compared. RPBE has no dispersion term, so can put a state that dispersion binds, as it does a large adsorbed molecule, far too high. The methods' agreement is therefore also counted without it. A value “on a cluster” is a hybrid's on the slab, corrected to the named method on a cluster that is cut from it, and so isn't independent of that hybrid's."], "members": [{"member": "(CH₃)₃", "note": "Its own record lists a doubt.", "r²SCAN+rVV10": 1.22, "CCSD(T) on a cluster": 1.26, "HSE06-D3(BJ)": 1.3, "rev-vdW-DF2": 1.17, "RPBE": 1.3, "ωB97M-V on a cluster": 1.22}, {"member": "F(CH₃)₂", "r²SCAN+rVV10": 1.36, "HSE06-D3(BJ)": 1.45, "rev-vdW-DF2": 1.29, "RPBE": 1.45}, {"member": "F₂(CH₃)", "note": "Its own record lists a doubt.", "r²SCAN+rVV10": 1.27, "CCSD(T) on a cluster": 1.46, "HSE06-D3(BJ)": 1.31, "rev-vdW-DF2": 1.19, "RPBE": 1.22, "ωB97M-V on a cluster": 1.37}, {"member": "F₃", "note": "It counts from a form of the surface 0.12 eV below the prepared one.", "CCSD(T) on a cluster": 1.54, "HSE06-D3(BJ)": 1.39, "rev-vdW-DF2": 1.27, "RPBE": 1.29, "ωB97M-V on a cluster": 1.45}]}, {"quantity": "the saddle's energy from the gas, in eV"}, {"quantity": "the adsorption energy, in eV", "methods_and_checks": ["Plane-wave PAW DFT on slabs in VASP 6.6.1, with no zero-point terms. A learned potential proposed the structures, r²SCAN+rVV10 converged them, and any other method is a single point on those. Where 17 saddles from the same search were set against experiments, mostly for small molecules on silicon and metals, r²SCAN+rVV10's energy from the gas was off by 0.38 eV on average (70% of their mean size), and too low in 16. Against seven measured activation energies of eliminations from silanes, halodisilanes and germanes in the gas, r²SCAN+rVV10 with zero-point terms was off by 0.18 eV on average (8%), and missed our mark on the changes between like reactions (0.28 eV off, or about 100% of their mean size). On those molecules ωB97M-V (7%) and CCSD(T) (5%) met our marks. The highest step of one atom's removal didn't predict the measured activation energies of eight whole etches of Si and SiO₂, and missed our mark. Three of those, all by halogens or their atoms, had a stage for which no path to a stable product was found, and the other five were off by 0.8 eV on average (about 80%). These checks, and any counts of repeated searches, are from calculations in our DFT code, another code. The quickest 26 of 28 steps that were searched afresh in both codes had the same sort of outcome, though in one a search found only a part of the path. Their r²SCAN+rVV10 barriers and other energies differed by a mean 0.018 eV (under 2%), and by at most 0.05 eV but for two reaction energies (0.13 and 0.28 eV), whose searches probably found different products. The other 2 weren't compared. RPBE has no dispersion term, so can put a state that dispersion binds, as it does a large adsorbed molecule, far too high. The methods' agreement is therefore also counted without it. A value “on a cluster” is a hybrid's on the slab, corrected to the named method on a cluster that is cut from it, and so isn't independent of that hybrid's."], "members": [{"member": "(CH₃)₃", "note": "Its own record lists a doubt.", "r²SCAN+rVV10": -0.74, "HSE06-D3(BJ)": -0.69, "rev-vdW-DF2": -0.66, "RPBE": -0.22, "ωB97M-V on a cluster": -0.66}, {"member": "F(CH₃)₂", "r²SCAN+rVV10": -0.78, "HSE06-D3(BJ)": -0.75, "rev-vdW-DF2": -0.73, "RPBE": -0.41}, {"member": "F₂(CH₃)", "note": "Its own record lists a doubt.", "r²SCAN+rVV10": -0.75, "CCSD(T) on a cluster": -0.69, "HSE06-D3(BJ)": -0.71, "rev-vdW-DF2": -0.68, "RPBE": -0.19, "ωB97M-V on a cluster": -0.71}, {"member": "F₃", "note": "It counts from a form of the surface 0.12 eV below the prepared one.", "r²SCAN+rVV10": -0.68, "CCSD(T) on a cluster": -0.63, "HSE06-D3(BJ)": -0.66, "rev-vdW-DF2": -0.62, "RPBE": -0.3, "ωB97M-V on a cluster": -0.65}]}, {"quantity": "the reaction energy, in eV", "methods_and_checks": ["Plane-wave PAW DFT on slabs in VASP 6.6.1, with no zero-point terms. A learned potential proposed the structures, r²SCAN+rVV10 converged them, and any other method is a single point on those. Where 17 saddles from the same search were set against experiments, mostly for small molecules on silicon and metals, r²SCAN+rVV10's energy from the gas was off by 0.38 eV on average (70% of their mean size), and too low in 16. Against seven measured activation energies of eliminations from silanes, halodisilanes and germanes in the gas, r²SCAN+rVV10 with zero-point terms was off by 0.18 eV on average (8%), and missed our mark on the changes between like reactions (0.28 eV off, or about 100% of their mean size). On those molecules ωB97M-V (7%) and CCSD(T) (5%) met our marks. The highest step of one atom's removal didn't predict the measured activation energies of eight whole etches of Si and SiO₂, and missed our mark. Three of those, all by halogens or their atoms, had a stage for which no path to a stable product was found, and the other five were off by 0.8 eV on average (about 80%). These checks, and any counts of repeated searches, are from calculations in our DFT code, another code. The quickest 26 of 28 steps that were searched afresh in both codes had the same sort of outcome, though in one a search found only a part of the path. Their r²SCAN+rVV10 barriers and other energies differed by a mean 0.018 eV (under 2%), and by at most 0.05 eV but for two reaction energies (0.13 and 0.28 eV), whose searches probably found different products. The other 2 weren't compared. RPBE has no dispersion term, so can put a state that dispersion binds, as it does a large adsorbed molecule, far too high. The methods' agreement is therefore also counted without it. A value “on a cluster” is a hybrid's on the slab, corrected to the named method on a cluster that is cut from it, and so isn't independent of that hybrid's."], "members": [{"member": "(CH₃)₃", "note": "Its own record lists a doubt. It's to the lowest product found. The path's own is +0.07 eV in r²SCAN+rVV10.", "r²SCAN+rVV10": -0.17, "HSE06-D3(BJ)": -0.02, "rev-vdW-DF2": -0.12, "RPBE": -0.49}, {"member": "F(CH₃)₂", "r²SCAN+rVV10": -0.09, "CCSD(T) on a cluster": 0.0, "HSE06-D3(BJ)": 0.03, "rev-vdW-DF2": -0.1, "RPBE": -0.43, "ωB97M-V on a cluster": 0.01}, {"member": "F₂(CH₃)", "note": "Its own record lists a doubt.", "r²SCAN+rVV10": -0.22, "CCSD(T) on a cluster": -0.18, "HSE06-D3(BJ)": -0.16, "rev-vdW-DF2": -0.25, "RPBE": -0.47, "ωB97M-V on a cluster": -0.18}, {"member": "F₃", "note": "It counts from a form of the surface 0.12 eV below the prepared one. It's to the lowest product found. The path's own is +0.01 eV in r²SCAN+rVV10.", "r²SCAN+rVV10": -0.2, "HSE06-D3(BJ)": -0.12, "rev-vdW-DF2": -0.22, "RPBE": -0.41}], "agreement": {"margin": 0.03, "all methods but RPBE and CCSD(T) on a cluster and ωB97M-V on a cluster": {"on_each_member's_sign": {"agree": 2, "disagree": 0, "too_close_to_tell": 2}, "on_each_pair's_order": {"agree": 3, "disagree": 0, "too_close_to_tell": 3}}, "all methods": {"on_each_member's_sign": {"agree": 2, "disagree": 0, "too_close_to_tell": 2}, "on_each_pair's_order": {"agree": 1, "disagree": 1, "too_close_to_tell": 4}}, "HSE06-D3(BJ) against r²SCAN+rVV10": {"on_each_member's_sign": {"agree": 2, "disagree": 0, "too_close_to_tell": 2}, "on_each_pair's_order": {"agree": 4, "disagree": 0, "too_close_to_tell": 2}, "mean_difference": 0.103, "mean_absolute_difference_as_percent_of_the_mean_size": 60.3, "mean_absolute_difference_in_changes_between_members_as_percent_of_their_mean_size": 73.8}, "rev-vdW-DF2 against r²SCAN+rVV10": {"on_each_member's_sign": {"agree": 4, "disagree": 0}, "on_each_pair's_order": {"agree": 3, "disagree": 0, "too_close_to_tell": 3}, "mean_difference": -0.0025, "mean_absolute_difference_as_percent_of_the_mean_size": 16.2, "mean_absolute_difference_in_changes_between_members_as_percent_of_their_mean_size": 59.5}, "RPBE against r²SCAN+rVV10": {"on_each_member's_sign": {"agree": 4, "disagree": 0}, "on_each_pair's_order": {"agree": 2, "disagree": 0, "too_close_to_tell": 4}, "mean_difference": -0.28, "mean_absolute_difference_as_percent_of_the_mean_size": 164.7, "mean_absolute_difference_in_changes_between_members_as_percent_of_their_mean_size": 109.5}, "CCSD(T) on a cluster against r²SCAN+rVV10": {"on_each_member's_sign": {"agree": 1, "disagree": 0, "too_close_to_tell": 1}, "on_each_pair's_order": {"agree": 1, "disagree": 0}, "mean_difference": 0.065, "mean_absolute_difference_as_percent_of_the_mean_size": 41.9, "mean_absolute_difference_in_changes_between_members_as_percent_of_their_mean_size": 38.5}, "ωB97M-V on a cluster against r²SCAN+rVV10": {"on_each_member's_sign": {"agree": 1, "disagree": 0, "too_close_to_tell": 1}, "on_each_pair's_order": {"agree": 1, "disagree": 0}, "mean_difference": 0.07, "mean_absolute_difference_as_percent_of_the_mean_size": 45.2, "mean_absolute_difference_in_changes_between_members_as_percent_of_their_mean_size": 46.2}}}]}